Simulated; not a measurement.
{"title": "NF₃ breaking its N–F bond, on bare anatase TiO₂(001)", "sort": "an etchant's dissociation", "process": "chemical etching, by neutral molecules or atoms in a vacuum, with no ions, light or solvent", "equation": "the surface + NF₃(g) → 2 F (each on 1 Ti) + NF (on 1 O), with the surface's Ti91–O101 and Ti94–O104 parted", "notation": "A star marks an atom that is bound to the rest of the solid, a dot a dangling bond, and (g) one molecule or atom in the gas.", "surface": "bare anatase TiO₂(001).", "molecules": ["NF₃, nitrogen trifluoride"], "series": [{"series": "A molecule breaks one of its bonds on a bare surface (the surface: bare anatase TiO₂(001))", "what_changes": "the etchant", "here": "NF₃"}, {"series": "A molecule breaks one of its bonds on a bare surface (the etchant: NF₃)", "what_changes": "the surface and its site", "here": "bare anatase TiO₂(001)"}], "method": {"slab": "The slab was cut from the bulk crystal, with 4 trilayers, of which the lowest 2 are held. Its back is bare and relaxed. For this record DFT relaxed all but the 54 held atoms of the slab's 108 (Ti₃₆O₇₂), in a periodic cell of 11.33 by 11.33 Å at 90° (1.28 nm²) that is 25 Å high.", "dft": "Plane-wave PAW DFT, with a cutoff of 570 eV (around which the plane waves fade out), a 2×2 mesh of k-points shifted from Γ by 0.5 and 0.5 of a step, Gaussian smearing of 0.01 eV and a dipole correction. Each gas is one molecule in a box, at the same cutoff. Structures were converged on r²SCAN+rVV10's own forces, to 0.03 eV/Å unless a doubt says otherwise, by our optimiser, in which a learned potential only chooses the next point. Each energy is then a single point with a search for lower electronic states, magnetic ones included. The values in HSE06-D3(BJ), rev-vdW-DF2, RPBE and ωB97M-V are such single points on r²SCAN+rVV10's structures, and not those methods' own minima or saddles. RPBE has no dispersion term, so can put a state that dispersion binds, as it does a large adsorbed molecule, far too high.", "search": "Paths were searched with the potential PET-MAD (PET-MAD-S 1.6, learned from r²SCAN without spin), with D3(BJ) added. From 2 choices of reacting atoms it relaxed 144 poses with the bonds half made, tried to climb from 17 of them to saddles, and drove the bonds from 10 other starts, and found 14 paths, repeats included. 3 of the lowest paths were then tried in DFT. The record gives one that runs downhill from the gas if there is one, and otherwise the lowest, preferring those without side reactions. Each saddle has a negative curvature in DFT, and was followed down on both sides. A lower path, or another reaction altogether, may exist. Any barrier between the gas and the path's start wasn't searched for in DFT. Beside those counts, a second search from 40 new starts, with another learned potential, offered DFT no further path. The lowest product was sought from poses of the whole gas, and then by 646 relaxations in another learned potential, with the fragments set down at random sites or as in like cases' products. DFT relaxed 7 of the forms that those searches gave. The times that are listed leave out those searches' runs on the potentials.", "zero_point_terms": "They are harmonic, from the vibrations of 12 atoms at and around the reacting bonds, with all the others held.", "warnings": "The optimiser's points go through the program's interface for dynamics, which can warn of a trajectory's energy whenever the search jumps to an unrelated structure. A real change of electronic state at a given structure shows against its single point, and is then listed as a doubt."}, "known_errors": ["This sort of step hasn't been checked against measurements. Where 17 saddles from the same search were set against experiments, mostly for small molecules on silicon and metals, r²SCAN+rVV10's energy from the gas was off by 0.38 eV on average (70% of their mean size), and too low in 16.", "In a random 44 steps with a whole barrier, a harder search from another seed moved that by a mean 0.04 eV (3%), and lowered no highest saddle by over 0.05 eV, but in two it found only a barrier 0.3 or 0.5 eV (5 or 48%) higher. Of eight with a partial or stray path, it lowered one by 1.05 eV (75% of those barriers' mean). Of 11 with no barrier, it gave a saddle in one. ", "Energies are electronic ones, extrapolated to no smearing, with no zero-point, thermal or entropy terms and no spin–orbit coupling. They hold for this slab and coverage, and the slab's size wasn't varied for this case.", "The usual search tries only some starts, at nearby pairs of sites, so for a dissociation it can miss a much easier route, such as an attack from another side or by a farther atom."], "doubts": ["This slab is the plain cut, which leaves out any reconstruction of the real clean face. An adsorbate can open its strained Ti–O–Ti bridges.", "Some of these results are doubtful; see the notes after them."], "reacting_bonds": {"mechanism_searched": "One N–F bond parts. The halves were drawn towards open atoms of the surface, but are free to end anywhere, or to part further.", "site_and_mechanism": "with F drawn to Ti and N to O", "bonds_to_break": ["F110–N109"], "pairs_that_the_search_drew_together": ["Ti91–F110", "O101–N109"]}, "outcome": "One saddle was found on the path. The lowest product found with no other bond of the gas parted is F (on 1 Ti) + NF₂ (on 1 O).", "values": [{"quantity": "barrier", "definition": "The energy of the saddle less that of the path's start.", "eV": {"r²SCAN+rVV10": 0.23, "HSE06-D3(BJ)": 0.57, "rev-vdW-DF2": 0.21, "RPBE": 0.34, "ωB97M-V": 0.59}, "agreement": "The slab's 4 methods with dispersion span 0.38 eV, or 165% of r²SCAN+rVV10's value.", "zero_point_term_to_add_eV": {"r²SCAN+rVV10": -0.04}}, {"quantity": "saddle's energy from the gas", "definition": "The energy of the saddle less that of the reactants apart. It's negative where the saddle lies below the gas's level.", "eV": {"r²SCAN+rVV10": -0.15, "HSE06-D3(BJ)": 0.28, "rev-vdW-DF2": -0.02, "RPBE": 0.57, "ωB97M-V": 0.24}, "agreement": "The slab's 4 methods with dispersion disagree on the sign, and span 0.43 eV, or 287% of r²SCAN+rVV10's value. RPBE, without dispersion, has the opposite sign to r²SCAN+rVV10.", "zero_point_term_to_add_eV": {"r²SCAN+rVV10": -0.01}}, {"quantity": "reverse barrier", "definition": "The energy of the saddle less that of the path's end.", "eV": {"r²SCAN+rVV10": 4.81, "HSE06-D3(BJ)": 5.3, "rev-vdW-DF2": 4.65, "RPBE": 5.04, "ωB97M-V": 5.2}, "agreement": "The slab's 4 methods with dispersion span 0.65 eV, or 14% of r²SCAN+rVV10's value.", "zero_point_term_to_add_eV": {"r²SCAN+rVV10": -0.03}}, {"quantity": "largest rise", "definition": "Each method's own largest rise from one state to a later one, between the reactants and the products, among the states that it calculated. In r²SCAN+rVV10 it's from the path's start to the saddle.", "eV": {"r²SCAN+rVV10": 0.23, "HSE06-D3(BJ)": 0.57, "rev-vdW-DF2": 0.21, "RPBE": 0.57, "ωB97M-V": 0.59}, "agreement": "The slab's 4 methods with dispersion span 0.38 eV, or 165% of r²SCAN+rVV10's value.", "zero_point_term_to_add_eV": {"r²SCAN+rVV10": -0.04}}, {"quantity": "adsorption energy", "definition": "The energy of the path's start less that of the reactants apart. It's negative where the gas binds, before it reacts. Only places near the reacting sites were searched.", "eV": {"r²SCAN+rVV10": -0.38, "HSE06-D3(BJ)": -0.29, "rev-vdW-DF2": -0.23, "RPBE": 0.23, "ωB97M-V": -0.35}, "agreement": "The slab's 4 methods with dispersion agree on the sign, and span 0.15 eV, or 39% of r²SCAN+rVV10's value. RPBE, without dispersion, has the opposite sign to r²SCAN+rVV10.", "zero_point_term_to_add_eV": {"r²SCAN+rVV10": 0.04}}, {"quantity": "reaction energy", "definition": "The energy of the path's end less that of the reactants apart. It's negative where the step releases energy. The product is the minimum in which this path ends, and may not be the lowest.", "eV": {"r²SCAN+rVV10": -4.96, "HSE06-D3(BJ)": -5.02, "rev-vdW-DF2": -4.66, "RPBE": -4.46, "ωB97M-V": -4.96}, "agreement": "The slab's 4 methods with dispersion agree on the sign, and span 0.36 eV, or 7% of r²SCAN+rVV10's value. RPBE, without dispersion, has the same sign as r²SCAN+rVV10.", "zero_point_term_to_add_eV": {"r²SCAN+rVV10": 0.02}}, {"quantity": "reaction energy to the lowest product found, with no further reaction", "definition": "The energy of the same bond's splitting, to the lowest product of a separate search over sites and conformers, which a learned potential proposed and DFT relaxed. No path to that product was calculated. This case's series take this value. In it N109 is bonded to O100, F112 and F111; F110 is bonded to Ti91. The lowest product also has Ti91–O100 parted, which its energy includes. The path's own product is lower, but has reacted further.", "eV": {"r²SCAN+rVV10": -3.09, "HSE06-D3(BJ)": -3.01, "rev-vdW-DF2": -2.83, "RPBE": -2.34, "ωB97M-V": -2.92}, "agreement": "The slab's 4 methods with dispersion agree on the sign, and span 0.26 eV, or 8% of r²SCAN+rVV10's value. RPBE, without dispersion, has the same sign as r²SCAN+rVV10."}], "rate_constants": {"about": "log₁₀ of rates in s⁻¹ over one saddle at one site, by harmonic transition-state theory. Each takes its method's energies, and r²SCAN+rVV10's quantum vibrations of the atoms that the zero-point terms cover, with those under 50 cm⁻¹ raised to that. The spread is that of the methods with dispersion. It isn't the whole error, since tunnelling, other paths, anharmonic motion and the other atoms' entropy are left out. None is given where a barrier is too low for the theory, or from a molecule that the method binds by under 3kT. They haven't been checked against measurements, and aren't rates of growth or etching.", "tables": [{"of": "From the gas over the saddle. It's for a free site and an ideal gas at 1 Torr, and holds while adsorbed molecules mostly desorb again. None is given where they would mostly fill the site.", "rates": [{"celsius": 25, "log10_per_second": {"r²SCAN+rVV10": 3.2, "HSE06-D3(BJ)": -4.1, "rev-vdW-DF2": 0.9, "RPBE": -9.1, "ωB97M-V": -3.4}, "spread_in_decades": 7.3}, {"celsius": 250, "log10_per_second": {"r²SCAN+rVV10": 2.5, "HSE06-D3(BJ)": -1.7, "rev-vdW-DF2": 1.1, "RPBE": -4.6, "ωB97M-V": -1.3}, "spread_in_decades": 4.2}, {"celsius": 600, "log10_per_second": {"r²SCAN+rVV10": 2.3, "HSE06-D3(BJ)": -0.3, "rev-vdW-DF2": 1.4, "RPBE": -1.9, "ωB97M-V": 0.0}, "spread_in_decades": 2.6}]}, {"of": "From the path's start over the saddle. The molecule can desorb instead, so this doesn't rank gases by how readily they react.", "rates": [{"celsius": 25, "log10_per_second": {"r²SCAN+rVV10": 8.8, "HSE06-D3(BJ)": 2.9, "rev-vdW-DF2": 9.0, "RPBE": null, "ωB97M-V": 2.6}, "spread_in_decades": 6.4}, {"celsius": 250, "log10_per_second": {"r²SCAN+rVV10": 10.2, "HSE06-D3(BJ)": 6.9, "rev-vdW-DF2": 10.3, "RPBE": null, "ωB97M-V": 6.7}, "spread_in_decades": 3.6}, {"celsius": 600, "log10_per_second": {"r²SCAN+rVV10": 11.0, "HSE06-D3(BJ)": 9.0, "rev-vdW-DF2": null, "RPBE": null, "ωB97M-V": 8.9}}]}, {"of": "Backwards from the path's end over the saddle.", "rates": [{"celsius": 25, "log10_per_second": {"r²SCAN+rVV10": -69.6, "HSE06-D3(BJ)": -77.9, "rev-vdW-DF2": -66.8, "RPBE": -73.5, "ωB97M-V": -76.2}, "spread_in_decades": 11.1}, {"celsius": 250, "log10_per_second": {"r²SCAN+rVV10": -35.0, "HSE06-D3(BJ)": -39.7, "rev-vdW-DF2": -33.4, "RPBE": -37.2, "ωB97M-V": -38.7}, "spread_in_decades": 6.3}, {"celsius": 600, "log10_per_second": {"r²SCAN+rVV10": -16.5, "HSE06-D3(BJ)": -19.4, "rev-vdW-DF2": -15.6, "RPBE": -17.9, "ωB97M-V": -18.8}, "spread_in_decades": 3.8}]}]}, "notes": ["Where two minima follow each other on the path, the saddle between them wasn't located. They can differ in conformation or in bonding."], "states": {"about": "All of these are r²SCAN+rVV10's, unless a key names another method. An atom's number is its place in the cell, and a bonded neighbour is any atom within about 1.3 times the sum of the covalent radii, which at a saddle can be a mere contact. Energies count from the surface before the step, with any arriving gas far away. An imaginary wavenumber is from DFT's curvature along a direction that the optimiser's model gave, so its size is a lower limit. Stiff vibrations are the harmonic ones above 1300 cm⁻¹, of the atoms around the reacting bonds alone. A slab's gap and edges are those of the whole thin slab at its k-points, surface states and underside included, so they aren't the material's own. Those points omit Γ, so they can overstate even the slab's gap, and serve only to compare states. Where a molecule has no bound empty level, its LUMO is a state of its box. The dipole is the whole cell's, and is positive where its positive end is on top.", "in_order": [{"state": "the surface before the step", "is": "a minimum", "bonded_neighbours_Å": {"Ti91": "O100 1.74, O73 1.92, O88 1.94, O82 1.94, O101 2.19", "O101": "Ti92 1.74, Ti91 2.19"}, "bader_charges_e": {"Ti91": 2.29, "O101": -1.1}, "gap_eV": {"r²SCAN+rVV10": 2.63, "HSE06-D3(BJ)": 3.79}, "band_edges_from_the_vacuum_eV": {"r²SCAN+rVV10": {"highest_filled": -6.86, "lowest_empty": -4.22}, "HSE06-D3(BJ)": {"highest_filled": -7.54, "lowest_empty": -3.76}}, "dipole_e_Å": -0.01}, {"state": "the arriving gas", "is": "a molecule of NF₃", "lengths_Å": {"F110–N109": 1.38}, "bonded_neighbours_Å": {"N109": "F111 1.38, F112 1.38, F110 1.38", "F110": "N109 1.38"}, "bader_charges_e": {"N109": 0.88, "F110": -0.29}, "homo_lumo_gap_eV": {"r²SCAN+rVV10": 8.08, "HSE06-D3(BJ)": 9.71}}, {"state": "the path's start", "is": "a minimum", "energy_eV": -0.38, "lengths_Å": {"F110–N109": 1.37, "Ti91–F110": 3.39, "O101–N109": 4.11}, "bonded_neighbours_Å": {"Ti91": "O100 1.74, O73 1.92, O88 1.93, O82 1.94, O101 2.20", "O101": "Ti92 1.75, Ti91 2.20", "N109": "F112 1.36, F110 1.37, F111 1.37, Ti94 2.52", "F110": "N109 1.37"}, "bader_charges_e": {"Ti91": 2.29, "O101": -1.11, "N109": 0.83, "F110": -0.28, "sum over the atoms from the gas": 0.0}, "gap_eV": {"r²SCAN+rVV10": 2.64, "HSE06-D3(BJ)": 3.79}, "dipole_e_Å": 0.1, "other_bonds_since_the_reactants": "Ti94–N109 formed"}, {"state": "intermediate 1", "is": "a minimum", "energy_eV": -0.27, "lengths_Å": {"F110–N109": 1.38, "Ti91–F110": 3.02, "O101–N109": 3.03}, "other_bonds_since_the_reactants": "Ti94–F111 formed, and Ti94–O104 parted"}, {"state": "the saddle", "is": "a saddle", "energy_eV": -0.15, "lengths_Å": {"F110–N109": 1.63, "Ti91–F110": 2.24, "O101–N109": 2.72}, "imaginary_wavenumber_per_cm": 240, "bonded_neighbours_Å": {"Ti91": "O100 1.74, O88 1.95, O73 1.96, O82 2.01, O101 2.27, F110 2.24", "O101": "Ti92 1.73, Ti91 2.27", "N109": "F112 1.30, F111 1.46, F110 1.63", "F110": "N109 1.63, Ti91 2.24"}, "bader_charges_e": {"Ti91": 2.31, "O101": -1.09, "N109": 0.89, "F110": -0.42, "sum over the atoms from the gas": -0.11}, "gap_eV": {"r²SCAN+rVV10": 2.37, "HSE06-D3(BJ)": 3.53}, "dipole_e_Å": -0.07, "other_bonds_since_the_reactants": "Ti94–F111 formed, and Ti94–O104 parted"}, {"state": "the path's end", "is": "a minimum", "energy_eV": -4.96, "lengths_Å": {"F110–N109": 4.3, "Ti91–F110": 1.75, "O101–N109": 2.61}, "stiff_vibrations_per_cm": [1667], "bonded_neighbours_Å": {"Ti91": "F110 1.75, O100 1.76, O88 1.95, O82 1.95, O73 2.08", "O101": "Ti92 1.63", "N109": "O104 1.17, F112 1.42", "F110": "Ti91 1.75"}, "bader_charges_e": {"Ti91": 2.34, "O101": -0.85, "N109": 0.79, "F110": -0.6, "sum over the atoms from the gas": -0.76}, "gap_eV": {"r²SCAN+rVV10": 2.38, "HSE06-D3(BJ)": 3.62}, "dipole_e_Å": -0.62, "other_bonds_since_the_reactants": "Ti94–F111 and O104–N109 formed, and Ti91–O101, Ti94–O104, Ti95–O104 and N109–F111 parted"}]}, "structures": {"about": "Positions in Å of the reacting groups and the atoms that hold them, with the vacuum along +z. The minima and saddles are r²SCAN+rVV10's. The slab is periodic in its plane, so two bonded atoms may be printed a cell apart.", "the path's start": "O73 11.32 1.75 11.67; O82 13.21 2.01 13.25; O88 9.43 2.02 13.23; Ti91 11.31 1.79 13.59; Ti92 11.32 5.56 13.59; Ti94 15.09 1.76 13.62; O100 11.31 0.13 14.14; O101 11.33 3.91 14.15; O104 15.11 3.96 14.12; N109 14.41 1.96 16.04; F110 13.29 1.20 16.29; F111 15.34 1.41 16.89; F112 14.10 3.13 16.65", "the saddle": "O73 11.35 1.81 11.73; O82 13.30 2.03 13.23; O88 9.47 2.01 13.28; Ti91 11.37 1.81 13.70; Ti92 11.32 5.67 13.56; Ti94 15.11 1.51 13.54; O100 11.35 0.12 14.10; O101 11.33 4.03 14.12; O104 15.03 4.80 14.89; N109 13.49 3.24 15.57; F110 12.32 2.11 15.70; F111 14.60 2.31 15.62; F112 13.46 3.69 16.79", "the path's end": "O73 11.33 1.79 11.69; O82 13.20 1.74 13.25; O88 9.47 1.85 13.26; Ti91 11.32 1.49 13.74; Ti92 11.33 6.04 13.86; Ti94 15.09 1.56 13.64; O100 11.31 -0.19 14.29; O101 11.42 5.15 15.22; O104 14.62 5.38 15.66; N109 13.72 5.89 16.21; F110 11.37 2.43 15.21; F111 15.06 2.89 14.83; F112 13.53 5.24 17.46"}, "notes_on_the_results": {"doubts": ["By the path's end, N109–F111 parted too. The search didn't ask for that, and the energies include it."]}, "run_times": ["search for the step's paths with the learned potential PET-MAD and D3(BJ) (112 atoms): 4,708 s on 16 vCPUs (AMD EPYC).", "starts for a second search with the learned potential PET-MAD and D3(BJ) (112 atoms): 371 s on 8 vCPUs (AMD EPYC).", "searches for saddles and their ends with a learned potential, and not DFT (112 atoms): 133 s on one shared H100.", "r²SCAN+rVV10 relaxation, with the learned potential PET-MAD choosing the steps, 11 runs (108 to 112 atoms): 100 to 894 s each on 16 vCPUs (AMD EPYC, AMD EPYC 9755, Intel Xeon, Intel Xeon 6975P-C, Intel Xeon Platinum 8488C).", "r²SCAN+rVV10 single point, with a search for lower electronic states, 15 runs (108 to 112 atoms): 225 to 1,983 s each on 16 vCPUs (AMD EPYC, AMD EPYC 9755, Intel Xeon, Intel Xeon 6975P-C).", "r²SCAN+rVV10 relaxation of a molecule in the DFT code, with the learned potential PET-MAD choosing the steps (4 atoms): 17 s on 8 vCPUs (AMD EPYC).", "r²SCAN+rVV10 single point of a molecule in the DFT code, with a search for lower electronic states (4 atoms): 14 s on 8 vCPUs (AMD EPYC).", "r²SCAN+rVV10 search for saddles and their ends in the DFT code, with the learned potential PET-MAD choosing the steps (112 atoms): 17,694 s on 16 vCPUs (Intel Xeon).", "rev-vdW-DF2 single point, with a search for lower electronic states, 2 runs (108 to 112 atoms): 222 to 231 s each on 16 vCPUs (AMD EPYC 9755, Intel Xeon).", "RPBE single point, with a search for lower electronic states, 2 runs (108 to 112 atoms): 99 to 199 s each on 16 vCPUs (AMD EPYC 9755, Intel Xeon).", "HSE06-D3(BJ) single point, with a search for lower electronic states, 2 runs (108 to 112 atoms): 34 to 35 s each on one H100.", "ωB97M-V single point, with a search for lower electronic states, 2 runs (108 to 112 atoms): 85 to 99 s each on one H100.", "rev-vdW-DF2 single point of a molecule in the DFT code, with a search for lower electronic states (4 atoms): 11 s on 8 vCPUs (AMD EPYC).", "RPBE single point of a molecule in the DFT code, with a search for lower electronic states (4 atoms): 6 s on 8 vCPUs (AMD EPYC).", "HSE06-D3(BJ) single point of a molecule in the DFT code, with a search for lower electronic states (4 atoms): 12 s on 8 vCPUs (AMD EPYC).", "ωB97M-V single point of a molecule in the DFT code, with a search for lower electronic states (4 atoms): 63 s on 8 vCPUs (AMD EPYC).", "rev-vdW-DF2 single points on 3 structures in the DFT code, with a search for lower electronic states (112 atoms): 643 s on 16 vCPUs (Intel Xeon).", "RPBE single points on 3 structures in the DFT code, with a search for lower electronic states (112 atoms): 404 s on 16 vCPUs (Intel Xeon).", "HSE06-D3(BJ) single points on 3 structures in the DFT code, with a search for lower electronic states (112 atoms): 100 s on one H100.", "ωB97M-V single points on 3 structures in the DFT code, with a search for lower electronic states (112 atoms): 296 s on one H100.", "r²SCAN+rVV10 force constants by finite differences in the DFT code, 4 runs (108 to 112 atoms): 1,807 to 2,963 s each on 16 vCPUs (AMD EPYC 9755).", "r²SCAN+rVV10 force constants by finite differences in the DFT code (4 atoms): 47 s on 8 vCPUs (AMD EPYC)."]}